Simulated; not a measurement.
{"step": "MoO2(acac)2* + O* → MoO2(CH3C(O)CC(CH3)O)(acac)* + OH*", "covered_by": "O*, 8 in the cell, or 4.6 a nm²", "abbreviations": {"acac": "acetylacetonate, C5H7O2"}, "face": "Mo(110)", "about": "Part of a network of reactions for the thermal atomic layer deposition of Mo on itself. The slab was cut from the crystal at rev-vdW-DF2's lattice (a = 3.149 Å), and is 6.7 Å thick, with its lowest 50% of atoms held. In rev-vdW-DF2's tests of this slab with Cl, CO and an adatom, a finer k-mesh than the energies' moved an energy of adsorption by up to 0.03 eV (1.5%), a wider cell (where the site was the same) by 0.02 eV (0.8%), and more held layers by 0.02 eV (0.9%), where the percentages are of those energies' mean size. ", "method": "Plane-wave PAW DFT in our DFT code. rev-vdW-DF2 made the structures and vibrations, from starts that learned potentials proposed, and r²SCAN+rVV10, optB88-vdW and RPBE are single points on those structures. optB88-vdW is close kin to rev-vdW-DF2, so their agreement shows little. RPBE has no dispersion, so it binds large fragments too weakly, to the slab and to each other. A star marks what is adsorbed. Energies are electronic, with no zero-point energy unless they say so. PET-MAD ran with D3 dispersion. The slab is Mo100, with its lowest 50 atoms held, in a cell of 1.75 nm² by 25 Å, with a dipole correction. Its k-mesh is 2×2 shifted for structures and 3×3 for energies, which are extrapolated from a Gaussian smearing of 0.2 eV. Each energy had a search for lower electronic states. rev-vdW-DF2's also tested for a magnet, and the other methods have spin only where it found one. In a bond or a structure the slab's atoms are marked (s) and the layer's (l), and z is from the slab's highest atom under the layer alone. Atoms count as bonded within 1.22 times the sum of their covalent radii plus 0.1 Å, and hollows of different stacking aren't told apart. Wavenumbers are with the slab held still, so by the reduced mass the stretch of a bond to one of its atoms is too low, by up to about half where that atom is much the lighter. The layer is held still too, so the stretch of a heavy atom's bond to one of its light atoms can be several times too low. The layer's copies are spectators, and whatever the equation names is added to them. Every structure has that same count, which stay whole on the slab but are arranged anew, and its energy is taken against the layer alone, as its own search arranged it, which needn't be the lowest way. What is added can squeeze the spectators into the rest of a small cell, which can cost more than on a wide face at this coverage. Only a metal atom that is added, bare or in a complex, may bond to spectators, and not if one of its ligands is their like. Any other bond to one counts as another species, and so as another step. Whether such a layer would form, or last at a process's temperature, isn't tested here. Each reactant and product is at its lowest found, in a cell of its own with the whole layer. But MoO2(acac)2* was sought by landing the free molecule, so a lower form may lie behind a barrier. A path may pass through such a form, and the values still count from the given one.", "the_layer_alone_in_rev-vdW-DF2": {"copies_by_their_bonds": {"O to 3 Mo": 8}}, "search": "The learned potential PET-MAD began 18 scans and 40 guesses with the bonds half made, tried tops in 64 further arrangements of the spectators, and refined the lowest. DFT tried 3 of its lowest paths, and a lower one may exist. Moves between sites, of the spectators too, are taken to be faster than the step.", "known_errors": ["Against 15 barriers of small molecules on Ru, Rh, Ir and NiAl, derived from measurements (three are those of functionals that match molecular beams, one of them RPBE), the mean absolute error was 0.41 eV (46% of the mean size) in rev-vdW-DF2, 0.50 (55%) in r²SCAN+rVV10, 0.35 (39%) in optB88-vdW and 0.16 (18%) in RPBE. On average rev-vdW-DF2 put the 7 from the gas 0.56 eV (77%) too low, the 5 splittings on the surface 0.29 eV (31%) too low and the 3 recombinations 0.28 eV (22%) too high. In rev-vdW-DF2, 29 differences between them of over 0.2 eV (0.87 on average) were 58% off, and 86% had the right sign. So rev-vdW-DF2 missed our pass mark (0.2 eV and 25%, with differences under 50% off and 85% right in sign). RPBE met it. Trends between faces are barely tested. No measured case had a halogen, a precursor or a large ligand, or was on Mo or a silicide.", "In all 26 whole reactions that were checked against tabulated enthalpies (of metal halides, carbonyls and RuO₄), all four methods put the way from the gaseous precursor to the film too far uphill, by a mean 1.6 to 1.9 eV a molecule (47% to 57% of the mean size). Their spread doesn't show this error, and how it's shared among the steps is unknown.", "That check is of clean faces. Among spectators only two values were checked, water's binding among O on Ru and CO's barrier to burning among O on Rh (with 0.44 of a layer, against the measured 0.5), and the mean absolute error was 0.18 eV (20% of the mean size) in rev-vdW-DF2, 0.33 (37%) in r²SCAN+rVV10, 0.18 (21%) in optB88-vdW and 0.27 (30%) in RPBE. These are too few for a pass.", "A lower arrangement may exist. A fragment that is no step's reactant has seldom had such a start.", "Of 161 random states and tops on covered faces, a search twice as long from another seed found one lower by over 0.1 eV for 29 (18%), by 1.12 eV at most, and only a higher one for 25. It found one for 1 of the 2 that had none.", "In 14 random cases with no spin in the narrower cells, VASP's r²SCAN+rVV10 gave the saddles' heights over their two ends within 0.008 eV of this program's on average (1.0% of their mean size), and 0.04 eV at worst."], "outcome": "The top is a saddle that was converged on DFT's forces, with a negative curvature along its mode. DFT relaxations from its two sides gave the structures before and after it. Those could stop at 0.05 eV/Å, so either may be a shelf and no true minimum.", "top_above_the_reactants_eV": {"covered": {"rev-vdW-DF2": 1.41, "r²SCAN+rVV10": 1.54, "optB88-vdW": 1.51, "RPBE": 1.57, "range": "0.16 eV, 11% of their mean size (0.13 eV without RPBE)"}, "clean": {"r²SCAN+rVV10": 1.21, "optB88-vdW": 1.19, "RPBE": 1.25}}, "rise_of_the_top_from_the_clean_face_eV": {"rev-vdW-DF2": 0.81, "r²SCAN+rVV10": 0.81, "optB88-vdW": 0.83, "RPBE": 1.05, "range": "0.24 eV, 27% of their mean size (0.02 eV without RPBE)", "signs": "agree"}, "rates": {"about": "By transition-state theory, at kT/h over the highest in free energy of the top and the two sides, with no tunnelling, diffusion or count of equivalent paths. Where two fragments meet, a constant is per site, and is to be multiplied by both coverages. The adsorbate's atoms vibrate harmonically on a rigid slab, with imaginary modes and those under 50 cm⁻¹ raised to that, which understates the entropy of what is loosely bound. They leave out the layer's own vibrations and the entropy of its arrangements. The products apart have no energy here, so no rise to them is counted.", "°C": [200, 300, 400], "forward": {"rev-vdW-DF2_zero_point_change_to_the_top_eV": -0.14, "rev-vdW-DF2_prefactor_over_the_top_at_300_°C_per_s": "4.2e+12", "log10_rate_constant_per_s": {"rev-vdW-DF2": [-0.9, 1.5, 3.2], "r²SCAN+rVV10": [-2.3, 0.3, 2.2], "optB88-vdW": [-2.0, 0.6, 2.4], "RPBE": [-2.7, 0.0, 2.0], "range": [1.8, 1.5, 1.2], "range_without_RPBE": [1.4, 1.2, 1.0]}}}, "in_rev-vdW-DF2": {"apart": {"MoO2(acac)2*": "Mo to 4 Mo; C to 1 Mo (×2); C to 3 Mo; H to 1 Mo; O to 1 Mo; O to 3 Mo (×2)", "O*": "O to 3 Mo"}, "along_the_path": {"before": {"eV_against_the_top_on_the_structures_mesh": -1.04, "parting_C8–H9_Å": 1.11, "forming_H9–O32_Å": 2.09, "bonded": "Mo to 4 Mo; C to 2 Mo (×2); O to 1 Mo; O to 3 Mo (×3)"}, "top": {"eV_against_the_top_on_the_structures_mesh": 0.0, "parting_C8–H9_Å": 1.58, "forming_H9–O32_Å": 1.19, "bonded": "Mo to 4 Mo; C to 3 Mo; H to 1 Mo; C to 1 Mo; O to 1 Mo; O to 3 Mo (×3)"}, "after": {"eV_against_the_top_on_the_structures_mesh": -0.45, "parting_C8–H9_Å": 3.18, "forming_H9–O32_Å": 0.97, "bonded": "Mo to 4 Mo; C to 3 Mo; C to 1 Mo; O to 1 Mo; O to 3 Mo (×3)"}}, "at_the_top": {"bonds_to_the_slab_Å": {"Mo1–Mo(s)": [2.62, 2.9, 2.99, 3.27], "C8–Mo(s)": [2.36, 2.39, 2.4], "H9–Mo(s)": [2.07], "C10–Mo(s)": [2.16], "O15–Mo(s)": [2.04], "O30–Mo(s)": [2.04, 2.07, 2.17], "O31–Mo(s)": [2.08, 2.09, 2.12], "O32–Mo(s)": [2.13, 2.14, 2.21]}, "own_bonds_Å": {"C2–C6": 1.5, "Mo1–O7": 2.06, "C6–O7": 1.3, "C6–C8": 1.45, "C8–C10": 1.54, "C10–C11": 1.51, "Mo1–O15": 2.1, "C10–O15": 1.43, "C16–C20": 1.5, "Mo1–O21": 2.05, "C20–O21": 1.29, "C20–C22": 1.4, "C22–C24": 1.4, "C24–C25": 1.5, "Mo1–O29": 2.06, "C24–O29": 1.29, "Mo1–O30": 2.26, "Mo1–O31": 2.08, "H9–O32": 1.19}, "bader_charge_e": -3.31, "bader_charges_e": {"Mo1": 1.73, "C2": 0.02, "C6": 0.68, "O7": -1.09, "C8": -0.63, "C10": 0.22, "C11": 0.03, "O15": -1.04, "C16": 0.02, "C20": 0.73, "O21": -1.11, "C22": -0.02, "C24": 0.73, "C25": 0.02, "O29": -1.1, "O30": -1.08, "O31": -1.09, "O32": -1.12}, "work_function_eV": {"the_layer_alone": 5.01, "with_it": 4.3}, "wavenumbers_cm-1": "1325i 41 47 63 83 93 95 101 116 130 153 159 165 177 180 182 210 221 227 249 269 285 294 299 307 324 358 385 403 405 421 426 444 449 462 468 482 497 523 525 534 560 580 585 637 653 666 760 776 810 886 933 936 977 987 1000 1007 1010 1013 1018 1041 1082 1117 1175 1233 1271 1287 1339 1343 1344 1349 1351 1396 1406 1409 1416 1417 1421 1423 1428 1429 1515 1521 2908 2923 2929 2946 2982 2999 3002 3008 3017 3035 3055 3055 3118", "to_the_nearest_spectators_Å": ["O32–O(l) 2.77", "O30–O(l) 2.78", "H14–O(l) 3.08"], "structure_Å": "Mo1 0.00 0.00 2.15; C2 3.62 -1.91 3.29; H3 3.83 -1.60 4.33; H4 3.08 -2.87 3.33; H5 4.57 -2.05 2.77; C6 2.77 -0.83 2.67; O7 1.62 -0.66 3.25; C8 3.28 0.10 1.69; H9 4.85 0.14 1.75; C10 2.75 1.53 1.96; C11 3.30 2.23 3.18; H12 2.94 1.73 4.10; H13 4.40 2.23 3.18; H14 2.95 3.28 3.21; O15 1.33 1.61 1.96; C16 -2.37 2.72 4.55; H17 -1.53 3.25 5.03; H18 -3.20 2.63 5.25; H19 -2.69 3.32 3.69; C20 -1.90 1.39 4.05; O21 -0.78 1.43 3.39; C22 -2.63 0.22 4.28; H23 -3.56 0.31 4.84; C24 -2.20 -1.06 3.93; C25 -3.00 -2.27 4.30; H26 -3.48 -2.67 3.39; H27 -3.79 -2.05 5.03; H28 -2.34 -3.06 4.68; O29 -1.13 -1.32 3.27; O30 -2.05 0.07 1.21; O31 0.41 -1.81 1.22; O32 5.97 0.15 1.31; Mo(s) 0.85 1.74 -0.02; Mo(s) 1.89 -0.95 0.04; Mo(s) -1.76 1.72 -0.01; Mo(s) -0.88 -0.90 -0.15; Mo(s) 3.55 1.72 -0.05; Mo(s) 4.56 -0.85 -0.06; Mo(s) -3.57 -0.88 0.00; Mo(s) 0.05 -3.48 -0.03; Mo(s) 6.26 1.74 -0.07; Mo(s) 7.34 -0.88 0.04; O(l) 8.73 0.07 1.18; O(l) -3.16 2.62 1.19; O(l) 4.09 5.25 1.14"}}, "notes": ["Some of the clean face's values are from a cell of another width."], "doubts": ["Some of these results are doubtful; see the notes after them."], "notes_on_the_results": {"doubts": ["In rev-vdW-DF2 1 of 4 starts of MoO2(acac)2* on the clean face didn't stay as they were. The lowest of those became MoO(acac)2* + O*, 0.04 eV below the given state, which may be short-lived."]}, "run_times": ["a search for a fragment's layers with the learned potential PET-MAD (137 atoms): 3,365 s on 16 vCPUs (AMD EPYC).", "anneals by molecular dynamics, and relaxations with a learned potential, and not DFT (108 atoms): 168 s on one shared H100.", "relaxations with a learned potential, and not DFT (108 atoms): 2 s on one shared H100.", "rev-vdW-DF2 relaxation of a slab in our DFT code, 4 runs (108 atoms): 84 to 111 s each on 16 vCPUs (AMD EPYC).", "rev-vdW-DF2 single point on a slab in our DFT code, with a search for lower electronic states, 3 runs (108 atoms): 52 to 416 s each on 16 vCPUs (AMD EPYC).", "a search for a fragment's poses with the learned potential PET-MAD (131 atoms): 2,301 s on 16 vCPUs (AMD EPYC).", "a search for a step's saddles with the learned potential PET-MAD, 2 runs (132 to 140 atoms): 2,523 to 4,310 s each on 16 vCPUs (AMD EPYC, Intel Xeon).", "a search for a fragment's poses among spectators with the learned potential PET-MAD (139 atoms): 1,574 s on 16 vCPUs (AMD EPYC).", "rev-vdW-DF2 search for a saddle and its ends in our DFT code, with the learned potential PET-MAD choosing the steps (140 atoms): 4,034 s on 16 vCPUs (Intel Xeon).", "r²SCAN+rVV10 single point on a slab in our DFT code, with a search for lower electronic states, 2 runs (108 to 140 atoms): 346 to 358 s each on 16 vCPUs (AMD EPYC).", "optB88-vdW single point on a slab in our DFT code, with a search for lower electronic states, 2 runs (108 to 140 atoms): 77 to 187 s each on 16 vCPUs (AMD EPYC).", "RPBE single point on a slab in our DFT code, with a search for lower electronic states, 2 runs (108 to 140 atoms): 122 to 126 s each on 16 vCPUs (AMD EPYC).", "a run of our DFT code that needed more memory (140 atoms): 872 s on 16 vCPUs (Intel Xeon).", "rev-vdW-DF2 single point on a slab in our DFT code, with a search for lower electronic states (140 atoms): 291 s on 32 vCPUs (AMD EPYC).", "rev-vdW-DF2 force constants of an adsorbate by finite differences in our DFT code, 6 runs (140 atoms): 1,081 to 2,438 s each on 16 vCPUs (AMD EPYC, Intel Xeon)."]}